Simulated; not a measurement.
{"formula": "Ag5Zn6Al", "space_group": "C2/m", "property": "optical response and colour of a metal", "method": {"name": "r²SCAN", "program": "dft", "known_error": "In our tests on 21 metals, its reflectance near 633 nm missed the measured one by 4 percentage points in the median, but by 19 to 28 in copper, TiN and AuAl₂, and in an earlier test by 38 in VN."}, "notes": ["The spectrum is that of independent particles, without local fields or spin–orbit coupling. The free electrons' damping isn't calculated, but taken as 0.1 eV. The transitions between bands are smeared by 0.1 eV, and their lifetimes, which would smooth peaks and dips, are left out.", "A reflectance is a flat surface's at normal incidence, and the colour is that of its mirror reflection in daylight. They and ε are means over polarisations. The film is free-standing and has that mean ε, and the sunlight is AM1.5G. The sphere is far smaller than the wavelength, and a value for a range is a mean over photon energy.", "r²SCAN puts the filled d bands of Ag too high, so any transitions from them begin too low, in a true metal by some tenths of an eV.", "The lowest plasmon is taken as the first energy at which ε₁ rises through zero with an ε₂ under 2, or under 5 if that zero is sharp. The strongest peak of energy loss can lie far higher. Over 8 eV ε₁ often grazes zero, so the plasmon can be many eV wide, and another zero could have counted. Its energy hasn't been tested against measurement."], "values": {"unscreened_plasma_energy_of_free_electrons_eV": 7.74, "least_unscreened_plasma_energy_over_polarisations_eV": 7.64, "polarisation_of_plasmon_and_onset": "none, as they are those of the mean ε", "lowest_plasmon_eV": 10.04, "interband_onset_eV": null, "reflectance_percent": {"450 nm": 76, "550 nm": 76, "633 nm": 76, "650 nm": 77}, "permittivity_at_633_nm": {"ε1": -21, "ε2": 20}, "interband_ε2": {"0.5 eV": 91, "0.75 eV": 43, "1 eV": 31, "1.25 eV": 30, "1.5 eV": 25, "2 eV": 19, "3 eV": 8.8, "5 eV": 3.0}, "plasmonic_quality_−ε1/ε2_at_633_nm": 1.0, "colour_CIELAB": {"L*": 90, "a*": 0, "b*": 0, "C*": 0}, "sunlight_absorbed_by_an_opaque_piece_percent": 20, "daylight_through_a_10_nm_film_percent": 19, "width_of_hyperbolic_range_eV": 0.0, "absorption_of_a_small_sphere_in_water_um2_per_um3": {"400 to 700 nm": 10, "700 to 1350 nm": 2.4}, "mean_interband_ε2_from_800_to_2500_nm": 39}, "structure": {"cell": {"a": 9.125, "b": 8.486, "c": 4.895, "beta": 100.45}, "sites": [["Ag", "2a", 0, 0, 0], ["Ag", "4g", 0, 0.338, 0], ["Ag", "4h", 0, 0.1728, 0.5], ["Zn", "4i", 0.2471, 0, 0.7347], ["Zn", "8j", 0.2501, 0.3355, 0.7549], ["Al", "2d", 0, 0.5, 0.5]], "relaxed_in": "r²SCAN", "starting_structure": "a calculated one from the Alexandria database"}, "ground_state": {"method": "r²SCAN", "program": "dft", "energy_above_hull_meV_per_atom": 42, "magnetic_order": "none"}, "notes_on_the_results": {"notes": ["The free electrons' plasma energy is 7.74 eV (7.9 nearly perpendicular to the bc plane, 7.7 along b and 7.6 at 9° from c). With the transitions between bands, the lowest plasmon lies at 10.04 eV, where the mean ε₁ rises through zero and ε₂, with the free electrons' part, is 1.5.", "The mean ε₂ of the transitions between bands is already over 1 at 0.3 eV, the lowest energy that is looked at, so no onset is given. A clear window, in which it stays under 1 just above the plasmon, is looked for only where the plasmon lies under 5 eV.", "At 633 nm, depending on the polarisation, the reflectance runs from 71 to 79%, a contrast of 8 points.", "The absorption of a small sphere of it in water has no strong, clear peak between 0.5 and 5 eV, but rises to 172 μm² per μm³ by 5 eV. The sphere's plasmon needs ε₁ near −3.5 and a small ε₂."]}, "run_times": {"this_property": ["r²SCAN single point with independent-particle optics (12 atoms, 336 k-points, 168-point k-mesh for the optics, 144 bands, k·p interpolation between the k-points): 69 s on 16 vCPUs (AMD EPYC)."]}}